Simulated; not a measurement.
{"property": "core-level binding energies and their shifts (XPS)", "surface": "amorphous Al₂O₃ with 7.2 F per nm²", "species": "HBr (hydrogen bromide), adsorbed whole. Its Br is bonded to 1 Al of the surface. It donates 1 hydrogen bond. Within the slab 1 Al–F bond opened.", "structure_from": "r²SCAN+rVV10 in our DFT code relaxed it, after a search with a learned potential. It's the lowest structure found in which the adsorbate stays whole, and its reactions, which may lead lower, weren't searched for. In that functional it lies at -0.64 eV from the clean slab and the free adsorbate.", "series": ["Core levels after adsorption of the hydrides of Ge, As, Se and Br on amorphous Al₂O₃ with 7.2 F per nm², changing the element", "Core levels after adsorption of the hydrogen halides on amorphous Al₂O₃ with 7.2 F per nm², changing the halogen", "Core levels after adsorption of HBr on amorphous Al₂O₃, changing how the surface is ended"], "slab": "The slab was cut from a glass that the learned potential PET-MAD-S 1.6 quenched from the melt, and that r²SCAN+rVV10 relaxed to zero stress. Its lower part is held, and carries three split water molecules. That potential placed the water, and annealed the slab, and r²SCAN+rVV10 then chose among several forms. The top's F atoms took the places of the hydroxyls from four split water molecules. Here its cell has 36 Al, 53 O, 8 F, 7 H and Br in all, on 1.11 nm², which makes 0.90 of the added species per nm². This is one patch of 1.1 nm² of one glass, whose sites differ from each other and from other patches'. The clean face is metastable, as a rearranged form of a slab of 103 atoms lies about 1.2 eV lower in r²SCAN+rVV10.", "definition": "A binding energy is the energy that takes one electron out of that atom's core shell, with the other electrons relaxed and the nuclei held, as in the main line of an X-ray photoelectron spectrum (XPS). It counts from the clean face's vacuum level, with the substrate's own lines held where they are on the clean face, as spectra are aligned in practice. A measured spectrum counts from the sample's Fermi level, and so lies several eV lower, so it's the distances between the lines here, the substrate's included, that compare with one. A shift is this line less the other, so that a positive one is a higher binding energy. Its initial-state part is the change in the depth of the shell's Kohn–Sham level without a hole, and its final-state part is the rest, which is negative where the hole is better screened. Satellites, multiplets and vibrations are left out.", "method": "Plane-wave PAW DFT in VASP 6.6.1, in r²SCAN, HSE06 and PBEsol, all on that one structure, with a cutoff of 450 eV, real-space projectors, Gaussian smearing of 0.05 eV, the Γ point, and the Coulomb kernel cut off across the vacuum. The PAW files are Al_GW, O, F, H and Br_GW. Each energy is the difference of two self-consistent total energies, with and without the hole (ΔSCF). The hole is spherical and has no spin, and the rest of the core is frozen. The runs have no spin. The electron leaves the slab. Our own classical correction turns the thin slab, with a hole in every cell, into a thick solid with one hole. It treats the hole as a charge in a layered dielectric (after Komsa and Pasquarello, Phys. Rev. Lett. 110, 095505, 2013), whose permittivity is the slab's own answer to a field in r²SCAN. With a hole the bands' fillings are held, with few or no empty bands, so VASP's warnings of too few bands and of their order are expected. The energy is minimised until a step gains under 3 meV, or for at most 16 steps (twice, if those still gain over 30), in PBEsol from the ground state's orbitals, and then in each other functional from the last one's. That aims at the state which grows out of the ground state, though where the hole pulls an empty level down, electrons can drift into it. Charges are Bader's, from critic2, and count the hole's own. They're only a rough guide to a shift, since a hole makes its atom's basin swell, and the border between two atoms of one element moves easily. So a species' gain of Bader electrons overstates what the hole draws from the slab, most of all where its atom is bonded to the surface. A bond here is a distance within about 0.4 Å of the sum of two covalent radii.", "scale": "The calculation gives only differences, so each functional is made to match one measured line of each element, which no shift depends on: Br 3d5/2 at 77.36 eV in HBr gas (as given by Beach, 1985); Al 2p3/2 at 72.7 eV from the Fermi level in aluminium (as given by Preobrajenski et al., 2021), with HSE06 made to match r²SCAN on AlCl3 gas instead; F 1s at 694.31 eV in HF gas (as given by Beach, 1985); O 1s at 539.9 eV in H2O gas (as given by Ozaki et al., 2016). ", "known_errors": "Our lab check was on OH, water and small molecules on oxides, half of them on TiO₂. r²SCAN missed 14 measured shifts between two lines of one element in one sample by 0.30 eV on average, or 11% of their mean size (HSE06 by 0.31 eV and PBEsol by 0.29 eV), and by 1.1 at most, and had the right sign in 14 of the 14 of 0.2 eV or more. It missed 4 distances between lines of unlike elements by 0.34 eV on average, or 0.16% (HSE06 by 0.26 eV and PBEsol by 0.53 eV), and by 0.5 at most. That met our own marks. It had no case like this one, with such a species on this sort of substrate, so these values' errors may be larger. The scale of Al is set in a metallic crystal, and carries over to other materials less well. On such scales r²SCAN's binding energies of gases were off from measurements by -0.1 to +0.1 eV for Sn, -1.2 to -0.3 eV for Ti, -1.1 to -0.3 eV for Cr, +0.3 to +0.4 eV for Fe and +0.2 to +0.9 eV for Co (at most 0.3%), and no other element was tested. A distance between such a line and another element's has that error too, and shifts between like compounds should be surer. On the molecules by which we chose the PAW files, r²SCAN's shifts differed on average from those of all-electron PySCF, whose whole core relaxes, by 0.08 eV for Br (3%; 4 molecules; 0.01 eV in the final-state part alone), 0.15 eV for Al (6%; 6 molecules; 0.09 eV in the final-state part alone), 0.03 eV for F (3%; 8 molecules; 0.01 eV in the final-state part alone) and 0.03 eV for O (2%; 8 molecules; 0.05 eV in the final-state part alone). In tests on a few insulators and semiconductors, a line moved by 0.03 eV on average and 0.16 at most with the holes twice as far apart, at the same coverage (21 holes, in PBEsol); by 0.03 eV on average and 0.10 at most with a thicker slab (9 holes, in PBEsol); by 0.01 eV on average and 0.08 at most with a finer k-mesh (15 holes, in PBEsol); by 0.03 eV on average and 0.13 at most with a cutoff of 600 eV and exact projectors (9 holes, in r²SCAN). Between our thin slabs of one compound, the distance of the substrate's own lines from each other varies by up to about 0.4 eV (0.7 in SrTiO₃). No shift of a surface species from a free molecule was checked against measurements, and such a one also has the error of the face's vacuum level. The lines are for this coverage, and include the field of the species in the other cells. In three PBEsol tests outside metals, a quarter of the coverage moved a line by 0.14 to 0.37 eV, or 14 to 27% of the species' change to the vacuum level. A line also depends on its structure: bonds 0.02 Å shorter moved one molecule's Hf 4f by 0.22 eV.", "substrate": {"about": "Its own lines are of a hole on one atom near the clean slab's middle, which is only 5 Å under its outermost atoms, moved by their initial-state shifts to the mean of that element's atoms there.", "binding_energy_eV": {"Al 2p3/2": {"r²SCAN": 81.18, "HSE06": 81.2, "PBEsol": 80.92}, "O 1s": {"r²SCAN": 537.72, "HSE06": 537.72, "PBEsol": 537.74}}, "standard_deviation_of_those_atoms'_levels_in_r²SCAN_eV": {"Al": 0.41, "O": 0.36}, "electronic_permittivity_in_the_slab's_middle_in_r²SCAN": 2.7, "change_of_the_vacuum_level_from_the_clean_face's_in_r²SCAN_eV": -0.06}, "lines": [{"line": "Br 3d5/2", "atom": "Br1", "which_is": "Br in HBr, bonded to H, and to Al of the surface", "atoms_like_it_with_itself": 1, "bond_lengths_ang": {"H": [1.49], "surface Al": [2.65]}, "hydrogen_bonds": ["donated to F, 1.57 Å from the H"], "height_over_the_clean_face's_outermost_heavy_atom_ang": 0.8, "binding_energy_eV": {"r²SCAN": 77.06, "HSE06": 77.11, "PBEsol": 76.99}, "shifts": [{"from": "free HBr's Br bonded to H", "eV": {"r²SCAN": -0.3, "HSE06": -0.25, "PBEsol": -0.37}, "initial-state_part_in_r²SCAN_eV": 1.1, "final-state_part_in_r²SCAN_eV": -1.4}], "in_r²SCAN": {"bader_charge_without_and_with_the_hole_e": [-0.35, 0.28], "species'_gain_of_bader_electrons_with_the_hole": 0.17, "correction_for_the_hole's_images_already_included_eV": 3.06}}, {"line": "Al 2p3/2", "atom": "Al2", "which_is": "surface Al bonded to F and 4 O, and to Br of the species", "atoms_like_it_with_itself": 1, "bond_lengths_ang": {"F": [1.81], "O": [1.82, 1.87, 1.91, 2.07], "species Br": [2.65]}, "height_over_the_clean_face's_outermost_heavy_atom_ang": -1.8, "binding_energy_eV": {"r²SCAN": 81.84, "HSE06": 81.85, "PBEsol": 81.51}, "shifts": [{"from": "the substrate's own line", "eV": {"r²SCAN": 0.66, "HSE06": 0.65, "PBEsol": 0.58}, "initial-state_part_in_r²SCAN_eV": 0.63, "final-state_part_in_r²SCAN_eV": 0.03}], "in_r²SCAN": {"bader_charge_without_and_with_the_hole_e": [2.51, 2.86], "correction_for_the_hole's_images_already_included_eV": 2.74}}, {"line": "F 1s", "atom": "F3", "which_is": "surface F bonded to Al", "atoms_like_it_with_itself": 1, "bond_lengths_ang": {"Al": [1.7]}, "hydrogen_bonds": ["accepted from Br, 1.57 Å from the H"], "height_over_the_clean_face's_outermost_heavy_atom_ang": 0.4, "binding_energy_eV": {"r²SCAN": 691.84, "HSE06": 691.76, "PBEsol": 691.82}, "in_r²SCAN": {"bader_charge_without_and_with_the_hole_e": [-0.82, -0.01], "correction_for_the_hole's_images_already_included_eV": 2.98}}, {"line": "Al 2p3/2", "atom": "Al4", "which_is": "surface Al bonded to F and 3 O", "atoms_like_it_with_itself": 1, "bond_lengths_ang": {"F": [1.65], "O": [1.76, 1.85, 1.86]}, "height_over_the_clean_face's_outermost_heavy_atom_ang": -1.6, "binding_energy_eV": {"r²SCAN": 81.02, "HSE06": 81.04, "PBEsol": 80.78}, "shifts": [{"from": "the substrate's own line", "eV": {"r²SCAN": -0.16, "HSE06": -0.16, "PBEsol": -0.15}, "initial-state_part_in_r²SCAN_eV": -0.61, "final-state_part_in_r²SCAN_eV": 0.45}], "in_r²SCAN": {"bader_charge_without_and_with_the_hole_e": [2.49, 2.96], "correction_for_the_hole's_images_already_included_eV": 2.73}}], "agreement_of_the_functionals": {"shifts_whose_sign_they_agree_on": 3, "shifts_whose_sign_they_disagree_on": 0, "their_mean_span": "0.07 eV, or 19% of the shifts' mean size"}, "clean_face's_top_atoms'_binding_energies_in_r²SCAN_eV": ["F bonded to 2 Al, 0.0 Å deep: 692.31", "F bonded to 2 Al, 1.3 Å deep: 693.33", "Al bonded to 2 F and 2 O, 1.0 Å deep: 81.18", "Al bonded to 2 F and 2 O, 2.4 Å deep: 81.94", "F bonded to Al, 0.5 Å deep: 690.53", "F bonded to Al, 1.5 Å deep: 691.86", "Al bonded to 2 F and 3 O, 1.5 Å deep: 81.08", "Al bonded to F and 4 O, 2.0 Å deep: 82.10", "Al bonded to 4 O and 2 F, 2.7 Å deep: 81.97", "Al bonded to 4 O, 2.9 Å deep: 80.53", "Al bonded to 4 O, 2.7 Å deep: 81.53"], "structure": {"about": "In Å, with z along the outward normal. The atoms with lines are numbered, and the rest of the species and the slab's nearest atoms follow.", "cell_ang": [[10.363, 0.0, 0.0], [-0.074, 10.699, 0.0], [0.0, 0.0, 22.0]], "atoms": ["Br1 0.00 0.00 0.00", "Al2 0.45 0.35 -2.59", "F3 1.27 -2.74 -0.43", "Al4 0.71 -4.95 -2.42", "H 0.52 -1.39 -0.13", "F 1.01 -5.70 -0.99", "Al 2.29 -2.56 -1.77", "O -0.36 -3.61 -2.81", "F 1.77 1.47 -2.07", "O -1.03 -0.65 -2.94", "O -0.54 -6.01 -3.27", "O 2.29 -4.07 -2.83", "O 1.54 -1.16 -2.59", "O -0.75 1.76 -3.10", "O 1.39 0.66 -4.41", "Al -1.48 -4.58 -3.98", "Al -2.10 0.64 -3.54", "F 3.89 -2.32 -1.40", "Al 2.74 1.69 -3.57", "Al 2.33 -0.97 -4.25", "Al -0.55 -2.13 -3.71", "O 1.68 -7.42 -3.96", "Al -0.10 -7.54 -3.99", "O -0.20 -4.72 -5.45", "O 0.83 -2.03 -4.83", "O 3.70 0.17 -3.47", "Al 3.60 -4.05 -4.16"]}, "run_times": ["the ground state of a slab in VASP, in PBEsol and then r²SCAN and then HSE06, with its answer to a field (105 atoms): 515 s on 16 vCPUs (Intel Xeon).", "a core hole of a slab in VASP, in PBEsol and then r²SCAN and then HSE06, 4 runs (105 atoms): 329 to 556 s each on 16 vCPUs (AMD EPYC, Intel Xeon)."]}